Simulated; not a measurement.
{"material": "amorphous As₄₄S₂₉Se₂₇", "family": "infrared chalcogenide glasses", "design": {"base": "As", "second": "Se", "second_percent": 27, "third": "S", "third_percent": 29, "fourth": null, "fourth_percent": 0}, "nominal_atomic_percent": {"As": 44.0, "S": 29.0, "Se": 27.0}, "method": "One cell of this glass, which learned potentials quenched from the melt and DFT then relaxed. One cell's values scatter about the glass's. The melts were cooled under a load, which was chosen to bring six trial glasses near their measured densities. So fast a quench leaves more disorder than a real glass has, and the composition may really crystallise or unmix. VASP then calculated the cells in r²SCAN+rVV10 at one k-point, without spin. A cell counts as relaxed if no force is over 0.15 eV/Å. A learned potential proposes how the ions follow a strain or a field, and directions in which it slides are pinned. That can leave one cell's modulus a fifth too high. The moduli are Voigt's averages, an upper bound. Neighbours are counted within 0.4 Å of the sum of their covalent radii but not across four-membered rings, and their means are over the atoms. The mean bond length averages each kind of bond's median. The formation energy is from the elements' crystals and molecules, whose runs had their own cutoff and k-meshes, with no correction. The electrons' responses are plain r²SCAN's. The spectrum is of independent electrons on a finer mesh, with the empty bands raised by HSE06's shift. Tauc's line is fitted where α is 100,000 to 400,000 per cm. The index is at 1550 nm, from that spectrum alone. The index leaves out the defects' absorption, below the Tauc gap or under 0.25 eV in r²SCAN. A nearly gapless cell's index can be a fifth from the others'.", "check_against_measurements": {"summary": "Against measurements on chalcogenide films and glasses, this method's mean error, and its root-mean-square error in a change, were: density 3% low and 4% (32 cases, and 1 with no value); Young's modulus 14% low and 20% (32 cases); index 7% high and 11% (18 cases); dielectric constant κ 4% high and 24% (8 cases, and 2 with no value); Tauc gap 22% low and 29% (27 cases). Over amorphous materials of all sorts, they were 1% high and 2% for 50 bond lengths, and 1% high and 13% for 53 coordination numbers. Between like materials the Tauc gap did no better than predicting no change. There were too few cases to judge dielectric constant κ. No formation energy or thermal conductivity was compared.", "properties": {"density": {"bar": "met", "least_change_taken_as_resolved": "10%"}, "Young's modulus": {"bar": "missed, with an error in a change of 20%, against a bar of 13% and 44% for predicting no change", "least_change_taken_as_resolved": "22%"}, "refractive index": {"bar": "missed, with an error in a change of 11%, against a bar of 3.5% and 22% for predicting no change", "least_change_taken_as_resolved": "13%"}, "mean bond length": {"bar": "missed, with an error in a change of 2.7% among films, against a bar of 2% and 22% for predicting no change", "least_change_taken_as_resolved": "4%"}, "mean coordination number": {"bar": "missed, with an error in a change of 13% (15% among films), against a bar of 10% and 69% for predicting no change", "least_change_taken_as_resolved": "17%"}}, "failed": {"Tauc gap, between like materials": "an error in a change of 29%, against a bar of 9% and 24% for predicting no change"}}, "atoms_in_the_cell": {"As": 44, "S": 29, "Se": 27}, "density_g_per_cm3": 3.856, "youngs_modulus_gpa": 13.932, "mean_coordination": 2.44, "mean_bond_length_angstrom": 2.365, "formation_energy_ev_per_atom": -0.051, "static_dielectric_constant": 10.204, "refractive_index": 2.705, "tauc_gap_ev": 1.769, "bulk_modulus_gpa": 12.056, "shear_modulus_gpa": 5.328, "electronic_dielectric_constant": 7.013, "hse06_gap_between_levels_at_gamma_ev": 1.77, "failures": [], "structure_from_the_learned_potential": {"cubic_cell_side_angstrom": 13.966, "positions_angstrom": {"As": [[13.825, 4.075, 10.214], [0.314, 12.214, 9.701], [7.379, 7.729, 4.955], [11.064, 5.474, 9.876], [1.657, 3.437, 13.221], [7.162, 3.907, 13.038], [13.443, 9.871, 9.936], [0.869, 4.661, 2.506], [13.709, 10.792, 4.201], [0.636, 3.922, 5.807], [10.083, 11.981, 9.758], [11.633, 12.136, 3.612], [2.809, 13.566, 12.875], [11.424, 7.074, 13.13], [6.701, 2.874, 9.688], [0.834, 7.035, 0.013], [7.209, 11.374, 12.311], [4.474, 7.872, 6.807], [9.808, 0.41, 10.477], [13.27, 9.32, 7.512], [12.226, 7.985, 4.607], [10.322, 2.453, 8.895], [8.667, 3.453, 3.609], [3.384, 6.234, 5.326], [11.809, 9.367, 1.497], [5.162, 11.122, 2.398], [6.301, 6.344, 10.497], [5.646, 5.051, 3.127], [12.974, 0.652, 6.524], [6.537, 12.695, 10.314], [3.625, 8.503, 1.122], [10.098, 7.383, 7.502], [0.722, 12.09, 1.21], [3.357, 13.459, 7.192], [3.657, 2.693, 11.953], [9.127, 5.482, 2.126], [11.958, 2.791, 3.632], [5.093, 2.052, 6.073], [12.965, 0.947, 11.866], [1.829, 8.186, 5.021], [5.918, 12.848, 5.04], [4.857, 9.571, 10.207], [2.646, 10.206, 11.311], [8.229, 11.939, 2.468]], "S": [[2.525, 11.879, 9.782], [1.346, 12.148, 3.421], [7.685, 0.404, 11.316], [12.018, 4.265, 11.585], [12.53, 0.96, 9.719], [2.616, 4.431, 1.038], [2.841, 7.728, 13.115], [1.657, 0.159, 0.808], [3.829, 10.728, 0.595], [7.058, 6.341, 1.93], [2.262, 1.065, 11.171], [5.052, 11.959, 6.979], [13.126, 5.85, 8.956], [4.381, 1.327, 8.129], [0.062, 6.831, 5.382], [1.916, 3.33, 4.005], [12.349, 7.32, 2.455], [1.382, 8.716, 10.182], [13.14, 0.944, 4.281], [4.321, 7.393, 10.122], [5.769, 5.653, 12.64], [13.316, 8.438, 12.999], [6.24, 9.333, 11.972], [10.103, 8.603, 0.232], [2.581, 9.083, 7.002], [8.225, 3.933, 11.03], [10.492, 10.157, 3.188], [6.923, 0.749, 5.773], [5.375, 8.779, 4.892]], "Se": [[5.26, 4.708, 9.079], [12.308, 12.772, 1.409], [13.132, 3.171, 1.563], [3.444, 0.615, 5.012], [4.669, 1.088, 13.445], [10.617, 6.32, 5.373], [8.086, 11.724, 4.9], [8.197, 3.169, 7.836], [10.453, 7.543, 10.995], [13.654, 12.526, 12.017], [9.346, 4.635, 13.873], [1.553, 5.232, 11.552], [2.348, 5.002, 7.11], [7.151, 9.872, 1.813], [13.835, 11.447, 6.525], [10.86, 9.647, 7.309], [8.017, 11.978, 8.597], [1.39, 8.368, 2.012], [10.061, 1.796, 2.507], [10.713, 1.59, 6.705], [9.545, 10.977, 11.821], [7.778, 7.986, 7.364], [6.184, 13.202, 1.784], [6.55, 2.866, 2.674], [0.75, 2.09, 7.347], [6.677, 5.413, 5.296], [10.646, 0.776, 12.631]]}}, "structure_relaxed_by_dft": {"cubic_cell_side_angstrom": 13.99, "positions_angstrom": {"As": [[13.879, 4.165, 10.196], [0.411, 12.39, 9.743], [7.531, 7.773, 5.003], [11.05, 5.54, 9.8], [1.663, 3.548, 13.216], [7.246, 3.833, 13.037], [13.433, 10.072, 9.953], [0.882, 4.571, 2.544], [13.777, 10.783, 4.132], [0.654, 3.843, 5.746], [9.977, 11.83, 9.985], [11.652, 12.126, 3.643], [2.731, 13.688, 12.88], [11.559, 7.122, 13.088], [6.692, 2.916, 9.689], [0.814, 7.158, 0.121], [6.978, 11.421, 12.459], [4.627, 7.65, 6.825], [9.601, 0.294, 10.479], [13.266, 9.39, 7.554], [12.37, 8.041, 4.61], [10.283, 2.27, 8.879], [8.699, 3.436, 3.574], [3.389, 6.152, 5.274], [11.833, 9.381, 1.494], [5.183, 11.153, 2.332], [6.245, 6.33, 10.612], [5.803, 5.243, 3.042], [12.924, 0.614, 6.494], [6.388, 12.597, 10.314], [3.662, 8.662, 1.094], [10.265, 7.536, 7.48], [0.708, 12.212, 1.218], [3.377, 13.409, 7.209], [3.635, 2.743, 11.916], [9.314, 5.428, 2.093], [11.94, 2.753, 3.551], [5.137, 1.979, 6.134], [12.825, 1.059, 11.746], [1.984, 8.244, 5.09], [5.923, 12.783, 5.071], [4.815, 9.576, 10.46], [2.531, 10.214, 11.458], [8.268, 12.016, 2.507]], "S": [[2.581, 11.912, 9.921], [1.332, 12.239, 3.404], [7.505, 0.328, 11.318], [11.985, 4.25, 11.458], [12.409, 0.836, 9.604], [2.608, 4.493, 1.034], [2.844, 7.728, 13.196], [1.618, 0.258, 0.823], [3.831, 10.895, 0.523], [7.337, 6.482, 1.941], [2.132, 1.162, 11.201], [5.042, 11.89, 7.018], [13.124, 5.834, 8.85], [4.429, 1.218, 8.182], [0.167, 6.911, 5.425], [1.964, 3.202, 3.973], [12.463, 7.347, 2.473], [1.295, 8.813, 10.177], [13.099, 0.897, 4.257], [4.278, 7.403, 10.216], [5.684, 5.474, 12.709], [13.374, 8.568, 13.043], [6.164, 9.289, 12.241], [10.161, 8.526, 0.243], [2.784, 8.897, 7.141], [8.249, 3.963, 11.006], [10.475, 10.156, 3.158], [6.954, 0.653, 5.802], [5.526, 8.782, 5.008]], "Se": [[5.281, 4.793, 9.049], [12.258, 12.815, 1.452], [13.172, 3.099, 1.505], [3.511, 0.538, 5.02], [4.638, 1.154, 13.423], [10.715, 6.415, 5.377], [8.117, 11.681, 4.924], [8.132, 3.091, 7.798], [10.529, 7.599, 10.982], [13.664, 12.705, 12.031], [9.414, 4.663, 13.826], [1.522, 5.374, 11.57], [2.33, 4.982, 7.084], [7.224, 9.976, 1.698], [0.14, 11.353, 6.454], [10.905, 9.849, 7.183], [7.966, 11.764, 8.738], [1.466, 8.492, 2.072], [10.046, 1.766, 2.415], [10.632, 1.483, 6.666], [9.334, 11.046, 12.112], [7.898, 7.834, 7.434], [6.193, 13.295, 1.936], [6.528, 3.0, 2.627], [0.694, 2.053, 7.32], [6.809, 5.454, 5.259], [10.528, 0.798, 12.581]]}}, "run_times": ["melt and quench on a learned NEP in LAMMPS, and an anneal on PET-MAD-S 1.6, 6 runs (100 atoms): 1,278 to 1,397 s each on 4 vCPUs (AMD EPYC).", "r²SCAN+rVV10 relaxation in VASP, 6 runs (100 atoms): 440 to 1,871 s each on 16 vCPUs (AMD EPYC).", "r²SCAN response to a field in VASP, 4 runs (100 atoms): 2,127 to 4,298 s each on 16 vCPUs (AMD EPYC).", "r²SCAN+rVV10 force constants in VASP, 4 runs (100 atoms): 480 to 1,242 s each on 16 vCPUs (AMD EPYC).", "r²SCAN+rVV10 elastic constants in VASP, 6 runs (100 atoms): 810 to 1,614 s each on 16 vCPUs (AMD EPYC, Intel Xeon).", "HSE06 levels in VASP, 4 runs (100 atoms): 193 to 227 s each on 16 vCPUs (AMD EPYC).", "r²SCAN optical spectrum in VASP, 4 runs (100 atoms): 575 to 827 s each on 16 vCPUs (AMD EPYC)."]}